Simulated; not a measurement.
{"material": "amorphous Ge₅₀Sb₁₀Sn₁₀Te₃₀", "nominal_atomic_percent": {"Ge": 50.0, "Sb": 10.0, "Sn": 10.0, "Te": 30.0}, "how_its_cells_were_made": "A learned potential (a NEP) cooled 6 melts of about 100 atoms (starting temperature 1200 K) at 0.7 K/ps, under 0.3 GPa, and another, PET-MAD, annealed them. VASP, in r²SCAN+rVV10 without spin, then relaxed each glass's atoms and volume at 0 K. The melts were cooled under a load, which was chosen to bring six trial glasses near their measured densities. So fast a quench leaves more disorder than a real glass has, and the composition may really crystallise or unmix.", "cell": "Number 2 of 6. One cell's values scatter about the glass's.", "atoms_in_the_cell": {"Ge": 50, "Sb": 10, "Sn": 10, "Te": 30}, "structure": {"method": "A learned potential's quench, last relaxed in r²SCAN+rVV10 by our DFT code.", "cubic_cell_side_angstrom": 14.228, "positions_angstrom": {"Ge": [[8.37, 6.97, 7.87], [1.66, 3.38, 9.74], [8.68, 2.54, 10.12], [7.54, 4.29, 11.48], [12.28, 9.27, 7.77], [13.96, 7.23, 4.39], [3.09, 7.07, 9.71], [12.6, 3.42, 6.39], [4.92, 7.19, 13.31], [12.26, 7.29, 6.27], [10.34, 4.04, 5.47], [4.08, 3.04, 9.97], [0.39, 5.47, 12.92], [4.08, 11.13, 12.25], [0.96, 3.29, 12.05], [14.18, 3.21, 4.48], [6.61, 5.23, 7.85], [4.86, 6.14, 6.37], [7.76, 1.47, 0.72], [8.42, 10.0, 5.49], [10.96, 8.94, 9.84], [13.24, 5.44, 7.72], [9.17, 10.57, 9.89], [3.08, 0.82, 2.54], [11.94, 11.61, 6.89], [2.83, 4.8, 6.46], [13.63, 7.56, 1.88], [9.86, 6.76, 9.76], [12.53, 6.13, 11.87], [7.13, 8.37, 12.77], [11.71, 13.36, 8.61], [1.28, 5.28, 4.61], [11.78, 5.22, 9.71], [8.35, 0.24, 11.15], [0.59, 9.76, 11.34], [8.64, 6.46, 11.88], [7.43, 2.82, 7.94], [6.58, 2.97, 13.27], [9.48, 12.99, 9.49], [8.42, 7.72, 4.47], [11.29, 2.81, 9.99], [8.22, 10.58, 12.19], [0.08, 5.29, 1.15], [11.7, 13.04, 13.79], [1.44, 5.42, 8.43], [12.44, 1.55, 8.12], [8.3, 4.68, 1.7], [2.64, 12.73, 14.1], [10.33, 11.48, 5.04], [9.92, 6.45, 5.96]], "Sb": [[5.12, 1.44, 8.14], [1.98, 7.47, 12.28], [9.54, 12.99, 2.96], [4.11, 2.56, 5.64], [12.97, 3.08, 2.03], [7.38, 9.57, 8.01], [5.38, 5.33, 10.23], [9.38, 1.64, 6.54], [5.86, 6.86, 4.04], [12.38, 8.74, 12.05]], "Sn": [[2.81, 2.84, 14.04], [6.44, 12.64, 11.96], [1.89, 10.77, 7.12], [11.1, 8.39, 0.72], [1.76, 8.61, 0.81], [5.45, 12.6, 8.86], [4.53, 9.86, 4.61], [0.76, 14.12, 11.43], [14.06, 11.54, 3.1], [5.78, 13.58, 3.56]], "Te": [[11.1, 4.96, 3.08], [12.13, 13.83, 2.22], [4.59, 9.05, 0.98], [0.44, 8.77, 8.7], [2.78, 12.06, 10.07], [2.49, 5.19, 2.32], [1.49, 9.23, 4.44], [8.39, 7.48, 1.81], [4.23, 8.48, 7.34], [0.99, 0.76, 0.82], [3.16, 12.29, 2.56], [0.86, 1.08, 8.71], [9.81, 0.87, 13.27], [5.37, 9.19, 10.77], [14.1, 12.68, 5.99], [0.47, 11.05, 14.14], [6.95, 4.25, 4.01], [1.67, 1.19, 4.92], [10.54, 5.49, 13.47], [8.51, 1.28, 3.91], [5.53, 4.79, 0.55], [12.78, 2.16, 12.16], [7.08, 10.92, 3.37], [11.68, 9.76, 3.57], [4.6, 1.51, 12.05], [4.34, 12.52, 6.05], [12.93, 12.27, 10.64], [6.21, 13.54, 0.47], [8.04, 13.29, 7.31], [9.8, 11.12, 0.07]]}}, "density": {"method": "The volume that VASP's r²SCAN+rVV10 gave after the learned potential's quench.", "known_error": "It was about 4% under the measured density in 32 chalcogenide glasses and films.", "g_per_cm3": 5.69}, "thermal_conductivity": {"method": "Calculated by the harmonic theory of Allen and Feldman, in r²SCAN+rVV10 without spin, by our plane-wave PAW DFT code. That relaxed the cell's atoms again at its volume, to 0.003 eV/Å, and found its force constants by perturbation theory, at 300 eV and Γ. They were interpolated to 4×4×4 wavevectors. The long-ranged forces of the Born charges are left out in this cell, where the filled and empty levels at that k-point, which may be a defect's, lie within 0.5 eV, and the levels there are smeared by 0.05 eV. A mode's diffusivity sums its couplings to the others by the heat flux, and we gave that sum's delta function a Gaussian's standard deviation of 0.37 meV, which is four spacings of the lower half of the modes. The modes have Bose–Einstein statistics, and the structure is frozen at every temperature. Anharmonicity, the long free paths of sound waves, any electrons' heat and a film's interfaces are left out.", "known_error": "It usually reads low, and it failed its check on changes. For about 35 chalcogenide glasses and films at room temperature, it gave a median of about 0.75 of the measured value, and 0.6 to 1.15 for eight in ten. Most bulk selenides read about 0.7, as did Ge₂Sb₂Te₅, the best-measured film, while one laboratory's films and two Te-rich glasses mostly read high. It followed the changes among bulk Ge–Ga–Se glasses, but among like tellurides it did worse than assuming none. Other temperatures are unchecked, and many such glasses soften or crystallise below 600 K.", "at_300_k_w_per_m_k": 0.217, "along_x_y_and_z_at_300_k_w_per_m_k": [0.224, 0.215, 0.21], "by_temperature_w_per_m_k": {"100 K": 0.196, "150 K": 0.208, "200 K": 0.213, "250 K": 0.215, "300 K": 0.217, "400 K": 0.218, "500 K": 0.218, "600 K": 0.219}}, "run_times": ["r²SCAN+rVV10 relaxation, perturbation theory and Allen–Feldman sums in our DFT code (100 atoms): 953 s on 16 vCPUs (AMD EPYC)."]}